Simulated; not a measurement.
{"formula": "MgCdSeS", "space_group": "R3m", "property": "surface energy and band edges", "of": {"face": "(1 1 -2 3)", "terminations": ["Cd, with Se at 0.30 Å beneath it as cut", "S, with Mg at 0.20 Å beneath it as cut"]}, "method": {"name": "r²SCAN+rVV10 on a slab", "program": "dft"}, "notes": ["The cut breaks 3.9 Cd–Se (2.61 Å), 3.9 Mg–S (2.49 Å) and 2.0 Cd–S (2.54 Å) bonds per nm², for the two new faces together.", "The slab's two sides differ, so its energy and stress are their means, and any pair of numbers is in the order of the terminations.", "The slab is bare and stoichiometric. A learned potential (PET-OMat) chose its cut.", "The remaining notes are on the crystal's structure and ground state.", "The gap in r²SCAN+rVV10 is typically 20 to 30% too narrow, by our tests."], "caution": "Some of these results are doubtful; see the notes after them.", "structure": {"cell": {"a": 4.15, "c": 20.441}, "sites": [["Mg", "3a", 0, 0, 0], ["Cd", "3a", 0, 0, 0.4907], ["Se", "3a", 0, 0, 0.8745], ["S", "3a", 0, 0, 0.3667]], "relaxed_in": "r²SCAN+rVV10", "starting_structure": "a calculated one from the Alexandria database", "slab": {"atoms": 40, "thickness_A": 19.9, "surface_cell": {"a": 7.19, "b": 7.22, "gamma": 99.5}}}, "values": {"mean_surface_energy_J_per_m2": null, "ionisation_energy_eV": null, "electron_affinity_eV": null}, "ground_state": {"method": "r²SCAN+rVV10", "program": "dft", "energy_above_hull_meV_per_atom": 68, "magnetic_order": "none"}, "notes_on_the_results": {"notes": ["As cut, the slab has an electric field inside, from a polar cut or from charge that passes between its sides, and it wasn't relaxed. Another termination of this face needn't have one. Such a field tilts a slab's levels, and makes its energy depend on its thickness. So its figures are unreliable, and none is given as a value."], "on_the_method": {"known_error": "None applies, since it gives no value."}}, "run_times": {"this_property": ["The learned potential PET-OMat, first guess at the structure, which DFT may not use (4 atoms): 8 s on 4 vCPUs (AMD EPYC).", "The learned potential PET-OMat, screening and relaxations of candidate slabs, 5 runs (at most 128 atoms): from 32 s (1 face) to 2.1 min (12 faces) on 16 vCPUs (Intel Xeon), summing to 5.3 min.", "r²SCAN+rVV10 relaxation in a fixed cell, 4 runs (cell with vacuum): from 13 s (28 atoms, 8 k-points, 6 steps) to 60 s (40 atoms, 9 k-points, 5 steps) on 16 vCPUs, summing to 1.9 min.", "r²SCAN+rVV10 single point, 13 runs (cell with vacuum): from 12 s (28 atoms, 9 k-points) to 4.2 min (40 atoms, 64 k-points) on 16 vCPUs, summing to 17 min.", "r²SCAN+rVV10 single point, 10 runs: from 10 s (4 atoms, 117 k-points) to 2.9 min (4 atoms, 2,112 k-points) on 4 vCPUs (Intel Xeon), summing to 8.9 min.", "r²SCAN+rVV10 single point with band energies, 2 runs (cell with vacuum): 22 s (28 atoms, 15 k-points, bands at 26 k-points) and 31 s (40 atoms, 9 k-points, bands at 20 k-points) on 16 vCPUs (AMD EPYC).", "r²SCAN+rVV10 single point with band energies, 2 runs (4 atoms, bands at 1 k-point): 7 s (64 k-points) and 8 s (108 k-points) on 4 vCPUs (Intel Xeon).", "HSE06 single point, 3 runs: from 8 s (4 atoms, 108 k-points) to 49 s (28 atoms, 4 k-points, cell with vacuum) on 16 vCPUs, summing to 79 s.", "Together these used 7.7 vCPU-hours.", "These runs were for 7 cuts of its faces together."]}}